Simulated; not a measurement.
{"formula": "SiP2", "space_group": "Pnma", "property": "electric field gradients and quadrupole couplings", "method": {"name": "r²SCAN+rVV10", "program": "dft", "known_error": "In our tests on 74 crystals, 83 quadrupole couplings of various elements lay typically 10% from the measured ones, and within 25% four times in five, though small ones can be far off."}, "notes": ["The gradients are for atoms at rest. Vzz is the tensor's principal value of largest size. A site's number counts its element's sites in the structure's order.", "The remaining notes are on the crystal's structure and ground state.", "The gap in r²SCAN+rVV10 is typically 20 to 30% too narrow, by our tests."], "structure": {"cell": {"a": 10.166, "b": 3.435, "c": 14.132}, "sites": [["Si", "4c", 0.1234, 0.25, 0.1557], ["Si", "4c", 0.1603, 0.25, 0.7692], ["P", "4c", 0.0062, 0.25, 0.884], ["P", "4c", 0.0903, 0.25, 0.6125], ["P", "4c", 0.2051, 0.25, 0.3041], ["P", "4c", 0.2935, 0.25, 0.0514]], "relaxed_in": "r²SCAN+rVV10", "starting_structure": "a calculated one from the Materials Cloud three-dimensional crystals database, as copied in the data set Massive Atomic Diversity"}, "values": {"sites": {"Si1": {"Vzz_1e21_V_per_m2": -0.86, "asymmetry": 0.38}, "Si2": {"Vzz_1e21_V_per_m2": 0.33, "asymmetry": 0.21}, "P1": {"Vzz_1e21_V_per_m2": -4.91, "asymmetry": 0.26, "Vzz_axis": "at 62° to its shortest bond (to Si)"}, "P2": {"Vzz_1e21_V_per_m2": -9.08, "asymmetry": 0.28, "Vzz_axis": "at 70° to its shortest bond (to P)"}, "P3": {"Vzz_1e21_V_per_m2": -3.95, "asymmetry": 0.12, "Vzz_axis": "at 51° to its shortest bond (to Si)"}, "P4": {"Vzz_1e21_V_per_m2": -9.53, "asymmetry": 0.36, "Vzz_axis": "at 73° to its shortest bond (to P)"}}}, "ground_state": {"method": "r²SCAN+rVV10", "program": "dft", "energy_above_hull_meV_per_atom": 18, "magnetic_order": "none"}, "notes_on_the_results": {"notes": ["By Löwdin's projections, P1's p orbital along the axis of Vzz holds 1.44 electrons, and the two across it 1.10 each on average; P2's p orbital along the axis of Vzz holds 1.42 electrons, and the two across it 0.99 each on average; P4's p orbital along the axis of Vzz holds 1.40 electrons, and the two across it 0.98 each on average. These counts move charge from anions to cations, so they compare only between sites with like neighbours, and to about 0.03 electron. In our tests such counts followed large changes of a gradient, but not always those of about 10%.", "The remaining notes are on the crystal's structure and ground state.", "The crystal lies 18 meV per atom above another structure of this formula, a measured one (COD 8104412) in space group Pa-3, whose strongest bonds, judged by their lengths, form a three-dimensional network."]}, "run_times": {"this_property": ["r²SCAN+rVV10 single point with electric field gradients (24 atoms, 84 k-points): 9 s on 16 vCPUs (AMD EPYC).", "r²SCAN+rVV10 single point (24 atoms, 84 k-points): 13 s on 16 vCPUs (AMD EPYC).", "Together these used 5.9 vCPU-minutes."]}}